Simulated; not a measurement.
{"formula": "V2O3F3", "space_group": "P1", "property": "altermagnetism and spin splitting", "method": {"name": "r²SCAN+U (U = 1 eV on V)", "program": "dft", "known_error": "Its classing of a given order agreed with a second analysis for all 137 antiferromagnets in our tests, so it is as sure as the calculated order and structure."}, "notes": ["The remaining notes are on the crystal's structure and ground state.", "r²SCAN+U can choose the wrong magnetic order, or give one to a crystal that really has none.", "A U can give moments to a compound with one d electron that really has none, as it does the metal SrVO₃, and VO₂, whose ions really pair."], "caution": "The crystal's structure or ground state is in some doubt; see the notes after the results.", "values": {"is_altermagnet": false, "largest_spin_moment_within_a_sphere_μB": 0.67}, "structure": {"cell": {"a": 5.11, "b": 5.175, "c": 5.269, "alpha": 60.15, "beta": 88.24, "gamma": 59.7}, "sites": [["V", "1a", 0, 0, 0], ["V", "1a", 0.4961, 0.9881, 0.5217], ["O", "1a", 0.146, 0.0537, 0.2204], ["O", "1a", 0.2335, 0.064, 0.7147], ["O", "1a", 0.7937, 0.9183, 0.7086], ["F", "1a", 0.3146, 0.4781, 0.2035], ["F", "1a", 0.6366, 0.4939, 0.7181], ["F", "1a", 0.7194, 0.8965, 0.2228]], "relaxed_in": "r²SCAN+U (U = 1 eV on V)", "starting_structure": "a calculated one from the Materials Project"}, "ground_state": {"method": "r²SCAN+U", "program": "dft", "energy_above_hull_meV_per_atom": 23, "magnetic_order": "antiferromagnetic"}, "notes_on_the_results": {"notes": ["In the calculated order, spins are opposed in half of the V1–V1 pairs at 5.11 Å and in all at 5.17 Å. An element's sites are numbered as they come in the structure. The real crystal's pattern can be another.", "It isn't an altermagnet, since a translation takes one spin's atoms to the other's, which makes the two spins' bands the same at every k-point. None of the orders that were searched is one.", "The remaining notes are on the crystal's structure and ground state.", "Another structure of this formula, one from the Materials Project in space group P1 too but with its atoms arranged differently, lies 11 meV per atom below the crystal."]}}